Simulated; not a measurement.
{"formula": "Ta2V3Mo4", "space_group": "C2/m", "property": "electric field gradients and quadrupole couplings", "method": {"name": "r²SCAN", "program": "dft", "known_error": "In our tests on 74 crystals, none a known magnet or with a U, 83 quadrupole couplings lay typically 10% from the measured ones, but small ones can be far off, and in four salts with nearly degenerate d orbitals Fe's Mössbauer splittings were mostly 1.6 to 3 times too large."}, "notes": ["The gradients are for atoms at rest. Vzz is the tensor's principal value of largest size. A coupling is the size of eQVzz/h, for the isotope's tabulated quadrupole moment Q (Stone, IAEA, INDC(NDS)-0833, 2021). A site's number counts its element's sites in the structure's order.", "Spin–orbit coupling is left out, which can move the gradients at and beside Ta. In our tests it moved some heavy elements' by next to nothing, and Bi's in Bi₂Se₃ by over half.", "The gradients are those of the magnetic state, whose order, uneven filling of the orbitals or slight distortion can give a site a gradient or an asymmetry that the structure's symmetry forbids. Where it makes a site's atoms differ, the largest is given. An NQR line leaves out the hyperfine field of that order, which would split it."], "caution": "Some of these results are doubtful; see the notes after them.", "structure": {"cell": {"a": 9.386, "b": 4.47, "c": 8.034, "beta": 125}, "sites": [["Ta", "4i", 0.3344, 0, 0.9958], ["V", "2a", 0, 0, 0], ["V", "4i", 0.3336, 0, 0.3372], ["Mo", "4i", 0.0037, 0, 0.3376], ["Mo", "4i", 0.3322, 0, 0.6603]], "relaxed_in": "r²SCAN", "starting_structure": "a calculated one from the Alexandria database"}, "values": {"sites": {"Ta": {"Vzz_1e21_V_per_m2": 4.97, "asymmetry": 0.46, "isotope": "181Ta", "quadrupole_coupling_size_MHz": 381, "highest_NQR_line_MHz": 79.8}, "V1": {"Vzz_1e21_V_per_m2": -0.54, "asymmetry": 0.75, "Vzz_axis": "along a", "isotope": "51V", "quadrupole_coupling_size_MHz": 0.677, "highest_NQR_line_MHz": 0.136}, "V2": {"Vzz_1e21_V_per_m2": -0.42, "asymmetry": 0.46, "Vzz_axis": "at 19° to its shortest bond (to Mo)", "isotope": "51V", "quadrupole_coupling_size_MHz": 0.532, "highest_NQR_line_MHz": 0.112}, "Mo1": {"Vzz_1e21_V_per_m2": -1.46, "asymmetry": 0.66, "isotope": "95Mo", "quadrupole_coupling_size_MHz": 0.779, "highest_NQR_line_MHz": 0.218}, "Mo2": {"Vzz_1e21_V_per_m2": -1.64, "asymmetry": 0.94, "isotope": "95Mo", "quadrupole_coupling_size_MHz": 0.871, "highest_NQR_line_MHz": 0.233}}}, "ground_state": {"method": "r²SCAN", "program": "dft", "energy_above_hull_meV_per_atom": 92, "magnetic_order": "antiferromagnetic", "kind_of_order_is_decided_in_this_method": false}, "notes_on_the_results": {"notes": ["At V1, a coarser mesh of k-points changes the gradient by 18%.", "At V2, a coarser mesh of k-points changes the gradient by 13%.", "By Löwdin's projections, V1's d orbitals hold 3.93 electrons, and dxy + dx²−y² − (dxz + dyz)/2 − dz² is +0.01, with z along the axis of Vzz; V2's d orbitals hold 3.87 electrons, and dxy + dx²−y² − (dxz + dyz)/2 − dz² is −0.09, with z along the axis of Vzz. These counts move charge from anions to cations, so they compare only between sites with like neighbours, and to about 0.03 electron. A positive imbalance makes Vzz more positive, but uneven p orbitals, which aren't counted, often outweigh it.", "At Ta, Mo1 and Mo2, a coarser mesh of k-points may change the gradient by up to a quarter, or by 0.04 × 10²¹ V/m² where it is small.", "Where the asymmetry is near 1, Vzz's sign and axis say little.", "The remaining notes are on the crystal's structure and ground state.", "The magnetic order is undecided, since the lowest states are too close to rank with confidence. DFT often gives a metal weak moments that the real one lacks, so this one's may not be real."]}, "run_times": {"this_property": ["r²SCAN single point with electric field gradients, 2 runs (18 atoms, spin-polarised): 1.7 min (324 k-points) and 2.4 min (768 k-points) on 16 vCPUs (AMD EPYC).", "r²SCAN single point (18 atoms, 324 k-points, spin-polarised): 99 s on 16 vCPUs (AMD EPYC).", "Together these used 92 vCPU-minutes."]}}